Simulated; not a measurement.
{"film": "amorphous InGaZnO₄ (cooled at 270 K/ps)", "defect": "an added water molecule", "series": "Water molecules in amorphous InGaZnO₄ (cooled at 270 K/ps), from site to site", "method": "Plane-wave PAW DFT in our DFT code, at the one k-point (¼, ¼, ¼) and at the film's own fixed lattice. r²SCAN found the structures, with the middle of a smooth cutoff at 330 eV in the searches and then at 540 eV. HSE06, DD-PBE0 and HISS are single points at those structures, at 510 eV. DD-PBE0 has 1/ε∞ = 0.279 of exact exchange, by the film's calculated ε∞, and HISS is a double range-separated hybrid. An even number of electrons was relaxed without spin, and then tested for a lower magnetic state in r²SCAN, but not in the hybrids. \"HSE06, relaxed\" is no single point, but has each structure converged again in HSE06. At each charge DFT relaxed starting structures about the site. Where a first round of those gave a form of the wanted sort, with an even number of electrons, a learned potential proposed more. The lowest form of that sort was taken, which needn't be the lowest in the cell. Where hops were searched, it then settled, step by step, into any lower minimum that it reaches with its charge kept, either over less than 0.2 eV or, if that minimum is no hop away, by a way no higher than its lowest hop. The film wasn't annealed about it. Only the neutral molecule was searched, whole or split into two hydroxyls. For those, each H in turn was also tried on every O within 6 Å of the chosen one, so they needn't be neighbours. The first starts lay within about 3.5 Å of the chosen O, and were followed wherever they relaxed to. No dispersion correction was added, which would lower a molecule's energy in the film. Its turning and rattling are treated as harmonic vibrations, which is crude in a wide void. A formation energy counts from the free molecule at rest. The edges are from a 2×2×2 mesh through Γ. Electrons that spread over more than a quarter of the atoms are the band's, and give no value. Atoms' charges and spins, lengths and harmonic wavenumbers are r²SCAN's, the last with all but the defect's own atoms held. A free energy adds the ideal gases, those atoms' modes and an O₂'s spin states, less the chosen O's three modes for each O of the film that those atoms include or replace, and no other change in the film's vibrations or edges. To see whether the glass itself had relaxed, each of r²SCAN's forms was undone and relaxed, which can miss a gain. A form one hop away wasn't, and may include one. It's the end of a hop that was recorded, and others may end lower. In, Ga and Zn count as bonded to O, F or N within 2.65, 2.35 and 2.5 Å, and to Cl within 0.35 more. Two anions are bonded within 2.1 Å, or 2.3 with Cl. A metal's count of O leaves out an added O₂. Its bond to O is broken or made if it passes that length by 0.15 Å on both sides. Coordinates are in Å from the middle of the defect's anions, or from the O that has most of a lone hole, as are a form's distances to the chosen site and to other forms. The film's change leaves out any atom that is added or taken out, with its bonds.", "film's_making": "The film is modelled by 8 cubic, periodic and stoichiometric cells of 168 atoms, with no surface and no hydrogen of their own. A learned potential cooled each from a melt, at 270 K/ps from 1,900 to 700 K, at no pressure. r²SCAN relaxed the cells to zero pressure, though a cube keeps a shear stress of about 1 GPa, and aged them: it put a vacancy (neutral, and +2) or a proton at each O, or a hydride beside each metal atom, relaxed, undid that and relaxed again, and kept any form that was over 0.04 eV lower with no O–O or metal–metal bond. A wider search can still find lower ones. A sputtered or ALD film isn't made so, and its structure may differ.", "known_errors": "At 30 sites of ten such defects in three compositions, r²SCAN's search was repeated with up to twice the starts and other random shakes. Of their 55 forms, 51 kept their energy within 0.05 eV. The other four differed by 0.3 to 0.5 eV (20 to 35% of r²SCAN's mean gap), two each way, so a search can miss a lower form. In cells four times as large, relaxed again in r²SCAN at the lower cutoff and with no new search, 55 formation energies moved by 0.13 eV, and 39 levels by 0.12 (root mean squares; both about 9% of that gap). Those of charged added O, of two holes and of two trapped electrons moved by up to 0.5. At the same structures, 16 r²SCAN levels differed in VASP by 0.04 eV, and 47 formation energies by 0.08 (root mean squares; 3 and 6% of that gap).", "lab_check": "No energy or level of this defect in an amorphous film was compared with a measurement, so those and their trends with composition are unchecked. In crystals, the enthalpies of making Zn(OH)₂, GaOOH and In(OH)₃ from their metals' oxides and water vapour were compared with measured ones, at 298 K and with r²SCAN's harmonic modes. HSE06's were 20% off (0.14 eV for each H₂O; a root mean square), within our bar of 0.2 eV, DD-PBE0's 19%, HISS's 18% and r²SCAN's 6%. HSE06's changes between metals were off by 97% of the measured changes (0.2 eV), which misses our bar of 50%, mostly as it binds GaOOH's water too weakly. The other hybrids' were about as far off, and r²SCAN's by 25%.", "cell": {"atoms": "In24 Ga24 Zn24 O96", "side_Å": 12.96, "film's_density_g/cm³": 5.75}, "site": "cell 8, site 150, an O that was chosen beside its cell's widest void", "cell's_gap_eV": {"r²SCAN": 1.33, "HSE06": 2.42, "DD-PBE0": 3.39, "HISS": 3.34, "HSE06, relaxed": 2.45}, "charges": [{"charge": "0", "starting_structures": "175", "it_is": "two hydroxyls", "its_anions": [{"atom": "O", "its_metals_(and_how_many_O_each_has)": "Ga at 2.04 Å (6 O), In at 2.15 Å (5 O), In at 2.27 Å (6 O)", "Bader_charge_e": -1.3}, {"atom": "O", "its_metals_(and_how_many_O_each_has)": "Zn at 2.00 Å (5 O), In at 2.22 Å (5 O), In at 2.35 Å (6 O)", "Bader_charge_e": -1.3}], "hydrogen": [{"nearest_O_Å": 1.026, "next_O_Å": 1.5, "between_those_O_Å": 2.52, "nearest_O's_metals": "Zn at 2.00 Å (5 O), In at 2.22 Å (5 O), In at 2.35 Å (6 O)", "other_H_Å": 6.187, "Bader_charge_e": 0.62}, {"nearest_O_Å": 1.009, "next_O_Å": 1.66, "between_those_O_Å": 2.66, "nearest_O's_metals": "Ga at 2.04 Å (6 O), In at 2.15 Å (5 O), In at 2.27 Å (6 O)", "other_H_Å": 6.187, "Bader_charge_e": 0.62}], "from_the_chosen_site_Å": 7.43, "film's_change": {"furthest_move": "O by 1.14 Å", "move_over_0.5_Å": "9 O, 2 In and 4 Zn", "bonds_broken": "4 In–O, 3 Ga–O and 3 Zn–O", "bonds_made": "4 In–O, 1 Ga–O and 2 Zn–O"}, "atoms_within_3.5_Å_xyz": "O 0.72 0.65 0.14; In 0.49 -0.41 -1.71; O -1.35 -1.07 -0.79; Zn -0.16 1.52 1.75; In -2.12 0.98 -0.57; In -0.42 -2.37 0.68; O 1.33 -2.12 -0.52; Ga 0.55 2.42 -0.87; O -0.79 1.35 -2.14; H -2.21 -0.57 1.69; O -1.04 2.65 0.35; In 2.71 0.37 1.03; O 1.79 1.40 -2.13; O -1.79 -1.40 2.13; O 1.83 -0.96 2.47; O -3.00 0.64 1.27; H 2.67 1.25 -1.65; O 1.63 1.77 2.46", "its_own_atoms'_wavenumbers_cm⁻¹": [2870, 2545, 1239, 1227, 1186, 1132, 525, 449, 392, 379, 315, 275], "formation_energy_eV": {"r²SCAN": -1.59, "HSE06": -1.31, "DD-PBE0": -1.35, "HISS": -1.47, "HSE06, relaxed": -1.32}, "to_add_for_a_free_energy_eV": {"against": "0.01 bar of H₂O"}, "lowest_form_of_the_other_sort": {"it_is": "a whole molecule", "its_anions": [{"atom": "O", "its_metals_(and_how_many_O_each_has)": "Zn at 2.21 Å (4 O), In at 2.30 Å (6 O)", "Bader_charge_e": -1.3}], "hydrogen": [{"nearest_O_Å": 1.002, "next_O_Å": 1.67, "between_those_O_Å": 2.65, "nearest_O's_metals": "Zn at 2.21 Å (4 O), In at 2.30 Å (6 O)", "other_H_Å": 1.633, "Bader_charge_e": 0.64}, {"nearest_O_Å": 1.04, "next_O_Å": 1.44, "between_those_O_Å": 2.48, "nearest_O's_metals": "Zn at 2.21 Å (4 O), In at 2.30 Å (6 O)", "other_H_Å": 1.633, "Bader_charge_e": 0.64}], "from_the_chosen_site_Å": 3.43, "film's_change": {"furthest_move": "Zn by 0.46 Å", "bonds_broken": "1 Zn–O"}, "atoms_within_3.5_Å_xyz": "O 0.00 0.00 0.00; H -0.30 -0.42 -0.86; H 0.26 0.98 -0.23; Zn 1.30 -1.41 1.10; In -1.51 -0.03 1.72; O 0.60 2.37 -0.39; O 0.72 -2.52 -0.36; O -0.38 -1.00 -2.42; O 0.10 1.09 2.57; O -0.33 -2.00 2.14; O -2.58 -1.40 0.58; O -2.16 1.92 1.19; Ga 1.27 -2.03 -2.06; In -0.35 2.93 1.44; O 2.02 -0.26 -2.63; O 2.48 -0.43 2.25", "its_own_atoms'_wavenumbers_cm⁻¹": [2999, 2299, 1668, 1142, 1035, 923, 400, 344, 229], "formation_energy_eV": {"r²SCAN": -1.25, "HSE06": -1.0, "DD-PBE0": -1.04, "HISS": -1.17, "HSE06, relaxed": -1.0}, "to_add_for_a_free_energy_eV": {"against": "0.01 bar of H₂O", "100 °C": 0.85}}}], "two_hydroxyls_over_the_whole_molecule_eV": {"r²SCAN": -0.34, "HSE06": -0.31, "DD-PBE0": -0.31, "HISS": -0.3, "HSE06, relaxed": -0.32}, "note_on_the_runs": "A run of rough relaxations has up to four, with the time of all and the steps of the longest.", "run_times": ["rough r²SCAN relaxations of a search, in our DFT code, 48 runs (168 to 171 atoms): 103 to 2,426 s each on 4 vCPUs (AMD EPYC, Intel Xeon).", "relaxations with a learned potential, and not DFT (171 atoms): 8 s on one shared H100.", "r²SCAN relaxation and single point, in our DFT code, 3 runs (168 to 171 atoms): 320 to 556 s each on 8 vCPUs (Intel Xeon).", "single points in HSE06, DD-PBE0, HISS, with the search for lower states, in our DFT code, 2 runs (171 atoms): 44 to 53 s each on one H100.", "HSE06 relaxation and single point, in our DFT code, 2 runs (171 atoms): 23 to 26 s each on one H100.", "r²SCAN force constants by finite differences, in our DFT code, 3 runs (168 to 171 atoms): 503 to 3,616 s each on 8 vCPUs (AMD EPYC, Intel Xeon).", "the molecule H₂O in each method, with its modes, in our DFT code (3 atoms): 603 s on 8 vCPUs (Intel Xeon).", "rough r²SCAN relaxations of a search, in our DFT code (168 atoms): 49 s on 8 vCPUs (AMD EPYC).", "single points in HSE06, DD-PBE0, HISS, with the search for lower states, in our DFT code (168 atoms): 39 s on one H200.", "HSE06 relaxation and single point, in our DFT code (168 atoms): 20 s on one H200.", "single points in r²SCAN, HSE06, DD-PBE0, HISS, with the search for lower states, in our DFT code (168 atoms): 117 s on one H200.", "single points in HSE06, with the search for lower states, in our DFT code (168 atoms): 37 s on one H200."]}